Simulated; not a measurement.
{"formula": "Nd2US5", "space_group": "Pnma", "property": "surface energy and band edges", "of": {"face": "(0 1 1)", "termination": "Nd, with S at 0.32 Å beneath it as cut"}, "method": {"name": "r²SCAN on a slab", "program": "our DFT code", "known_error": "Magnets with a gap are untested, and on ten faces of other crystals ionisation energies were on average 0.8 eV too low in r²SCAN and 0.4 eV off in HSE06, and up to 1.7 and 1.1 too low."}, "notes": ["The slab was started in the crystal's magnetic order, and no other was tried at the face.", "Its f electrons can settle in other orbitals than the crystal's, which isn't checked directly. In our tests that moved a metal's surface energy by about 0.1 J/m², and made an oxide's far too high.", "The moments are sizes, for each element's outermost atoms, however deep those lie. Each is within a sphere whose radius is about 0.4 of its atom's shortest bond, so a change in that bond at the face changes the value by that alone.", "The cut breaks 12.1 Nd–S (2.90 to 3.09 Å) and 3.0 U–S (2.76 Å) bonds per nm², for the two new faces together.", "The slab's atoms weren't shaken in DFT, so any distortion that orders the orbitals at the face may have been missed. In our tests with a U on six faces whose ions have a choice of orbitals, shaking lowered two surface energies, by 12 and 23%.", "The band edges leave out the 4f levels of Nd, which may really lie in the gap and set the ionisation energy or the affinity.", "The slab is bare and stoichiometric. A learned potential (PET-OMat) chose its cut and starting positions, from which r²SCAN relaxed it, with its middle held. A reconstruction may have been missed.", "The remaining notes are on the crystal's structure and ground state.", "Nd is calculated as trivalent, with its 4f electrons held in the core, so their moment and levels are left out. Its PAW file is pslibrary's, regenerated with an added f projector that was set by agreement with VASP.", "A partly filled 5f shell has several states in r²SCAN, and a calculation can end in one that is up to 0.1 eV per atom above the lowest, with another gap and another ranking of the magnetic orders.", "The ground state's moments on uranium are the spins alone, without the orbital moments that spin–orbit coupling brings. The real moments on uranium, and their order, may be quite different, or they may vanish.", "r²SCAN puts the filled 5f levels of uranium too high and the empty ones too low, so the real gap may be much wider than r²SCAN's.", "The ground state's band edges weren't searched for again with spin–orbit coupling, so its gap with that may be too wide. The ground state's two gaps alone don't show whether spin–orbit coupling has inverted the bands.", "With spin–orbit coupling a gap in r²SCAN is usually too narrow, unless the bands are inverted, so it needn't be nearer the real one than the gap without.", "The ground state's values with spin–orbit coupling are our DFT code's without it, plus the changes that VASP finds in r²SCAN, since our DFT code can't add it with our PAW files that hold 4f electrons in the core.", "r²SCAN can choose the wrong magnetic order, or give one to a crystal that really has none."], "caution": "Some of these results are doubtful; see the notes after them.", "values": {"surface_energy_J_per_m2": 0.68, "ionisation_energy_eV": 3.77, "electron_affinity_eV": 3.53, "gap_at_face_eV": 0.25, "tensile_surface_stress_averaged_over_directions_N_per_m": 1.1, "outer_atoms_move_out_from_slab_middle_A": {"Nd": -0.35}, "moment_within_spheres_of_topmost_atoms_μB": {"U": 1.85}, "their_moment_within_spheres_in_the_crystal_μB": {"U": 1.86}}, "structure": {"cell": {"a": 11.917, "b": 8.148, "c": 7.543}, "sites": [["Nd", "8d", 0.177, 0, 0.0215], ["U", "4c", 0.0102, 0.25, 0.5726], ["S", "4c", 0.0009, 0.25, 0.9561], ["S", "4c", 0.1856, 0.25, 0.3297], ["S", "4c", 0.2861, 0.25, 0.8026], ["S", "8d", 0.0959, 0.5411, 0.661]], "relaxed_in": "r²SCAN", "starting_structure": "a calculated one from the Materials Project", "slab": {"atoms": 96, "thickness_A": 16.6, "surface_cell": {"a": 11.1, "b": 11.92, "gamma": 90.0}}}, "ground_state": {"method": "r²SCAN", "program": "our DFT code", "energy_above_hull_meV_per_atom": 0, "magnetic_order_without_4f_moments": "ferromagnetic", "kind_of_order_is_decided_in_this_method": false}, "notes_on_the_results": {"notes": ["A calculation of the band edges in HSE06 failed.", "The values leave out spin–orbit coupling, which takes the crystal's gap from 0.25 to 0.06 eV, and can move both band edges. If it inverts the bands, the real face may have states that cross the gap.", "The remaining notes are on the crystal's structure and ground state.", "The magnetic order is undecided, since the lowest states are too close to rank with confidence.", "The gap depends on the order: in r²SCAN and on the same k-points, another state, with opposed spins and no net moment, has a gap that is 0.10 eV wider."]}, "run_times": {"this_property": ["The learned potential PET-OMat, first guess at the structure, which DFT may not use (32 atoms): 11 s on 4 vCPUs (AMD EPYC).", "The learned potential PET-OMat, screening and relaxations of candidate slabs, 3 runs (at most 96 atoms): from 68 s (1 face) to 5.3 min (14 faces) on 16 vCPUs (AMD EPYC), summing to 7.8 min.", "Our DFT code, r²SCAN relaxation in a fixed cell, 6 runs (spin-polarised, cell with vacuum): from 2.4 min (64 atoms, 4 k-points, 5 steps) to 5.8 min (96 atoms, 6 k-points, 5 steps) on 16 vCPUs (AMD EPYC), summing to 23 min.", "Our DFT code, r²SCAN single point, 12 runs (spin-polarised): from 37 s (32 atoms, 60 k-points) to 4.6 min (96 atoms, 12 k-points, cell with vacuum) on 16 vCPUs (AMD EPYC), summing to 25 min.", "Our DFT code, r²SCAN single point with band energies, 5 runs (spin-polarised): from 18 s (32 atoms, 12 k-points, bands at 1 k-point) to 9.0 min (96 atoms, 12 k-points, bands at 14 k-points, cell with vacuum) on 16 vCPUs (AMD EPYC), summing to 23 min.", "Our DFT code, HSE06 single point, 2 runs (32 atoms, 12 k-points, spin-polarised): 8.3 to 13 min each on 32 vCPUs.", "Our DFT code, PBEsol+U single point, 2 runs (32 atoms, 4 k-points, spin-polarised): 41 to 97 s each on 4 vCPUs (AMD EPYC).", "Our DFT code, PBEsol+U search for the lowest filling of the orbitals (32 atoms, 4 k-points, spin-polarised, light settings): 66 s on 4 vCPUs (AMD EPYC).", "Our DFT code, HSE06 single point, with its SCF unconverged, 4 runs (64 atoms, spin-polarised, cell with vacuum): from 8.4 min to 15 min (both of those: 4 k-points) on 32 vCPUs (AMD EPYC), summing to 49 min.", "Our DFT code, HSE06 single point, unfinished, 2 runs (64 atoms, spin-polarised, cell with vacuum): 5.0 h (6 k-points) and 5.0 h (4 k-points) on 32 vCPUs.", "Together these used 379 vCPU-hours.", "These runs were for 3 cuts of its faces together."]}}